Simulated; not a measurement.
{"formula": "Ba2SrZn6", "space_group": "P6/mmm", "property": "electric field gradients and quadrupole couplings", "method": {"name": "r²SCAN", "program": "dft", "known_error": "In our tests on 74 crystals, 83 quadrupole couplings of various elements lay typically 10% from the measured ones, and within 25% four times in five, though small ones can be far off."}, "notes": ["The gradients are for atoms at rest. Vzz is the tensor's principal value of largest size. A coupling is the size of eQVzz/h, for the isotope's tabulated quadrupole moment Q (Stone, IAEA, INDC(NDS)-0833, 2021)."], "caution": "Some of these results are doubtful; see the notes after them.", "values": {"sites": {"Ba": {"Vzz_1e21_V_per_m2": -7.73, "asymmetry": 0.0, "isotope": "137Ba", "quadrupole_coupling_size_MHz": 44.1, "highest_NQR_line_MHz": 22.1}, "Sr": {"Vzz_1e21_V_per_m2": -2.34, "asymmetry": 0.0, "isotope": "87Sr", "quadrupole_coupling_size_MHz": 17.3, "highest_NQR_line_MHz": 2.88}, "Zn": {"Vzz_1e21_V_per_m2": 7.19, "asymmetry": 0.05, "Vzz_axis": "along c", "isotope": "67Zn", "quadrupole_coupling_size_MHz": 21.2, "highest_NQR_line_MHz": 6.36}}}, "structure": {"cell": {"a": 7.928, "c": 4.504}, "sites": [["Ba", "2c", "1/3", "2/3", 0], ["Sr", "1a", 0, 0, 0], ["Zn", "6k", 0.3282, 0, 0.5]], "relaxed_in": "r²SCAN", "starting_structure": "a calculated one from the Alexandria database"}, "ground_state": {"method": "r²SCAN", "program": "dft", "energy_above_hull_meV_per_atom": 23, "magnetic_order": "none"}, "notes_on_the_results": {"notes": ["At Ba and Sr, a coarser mesh of k-points may change the gradient by up to a quarter, or by 0.04 × 10²¹ V/m² where it is small."]}, "run_times": {"this_property": ["r²SCAN single point with electric field gradients (9 atoms, 2,178 k-points): 14 s on 16 vCPUs (AMD EPYC).", "r²SCAN single point with electric field gradients (9 atoms, 896 k-points): 28 s on 4 vCPUs (AMD EPYC).", "Together these used 5.6 vCPU-minutes."]}}